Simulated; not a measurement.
{"material": "amorphous Fe₆₄B₂₇Hf₉", "nominal_atomic_percent": {"B": 27.0, "Fe": 64.0, "Hf": 9.0}, "how_its_cells_were_made": "The learned potential PET-OMat-S 1.0 cooled 4 melts of about 100 atoms (starting temperature 3000 to 3900 K) at 83 to 110 K/ps, with its pressure corrected to DFT's, to 45% of their starting temperature, and then to 300 K in a few ps. VASP, in r²SCAN at one k-point, with collinear spin from a ferromagnetic start, then relaxed each glass's atoms and volume at 0 K. So fast a quench leaves more disorder than a real glass has, and the composition may really crystallise or unmix.", "cell": "Number 3 of 4. One cell's values scatter about the glass's.", "atoms_in_the_cell": {"B": 26, "Fe": 62, "Hf": 9}, "structure": {"method": "A learned potential's quench, relaxed in r²SCAN by VASP.", "cubic_cell_side_angstrom": 10.165, "positions_angstrom": {"B": [[6.53, 1.64, 4.65], [1.81, 4.5, 1.87], [2.86, 7.83, 2.29], [7.74, 4.02, 6.98], [7.45, 5.51, 6.18], [9.33, 4.65, 9.54], [5.54, 4.52, 3.5], [5.94, 7.41, 0.53], [3.8, 9.18, 7.48], [3.54, 9.67, 9.2], [3.93, 3.27, 7.21], [1.52, 1.0, 6.54], [0.77, 7.5, 9.93], [6.4, 1.88, 1.06], [1.14, 4.63, 4.7], [10.16, 1.38, 7.35], [0.12, 8.14, 5.53], [7.44, 9.32, 2.35], [7.26, 8.86, 7.82], [4.72, 2.15, 1.63], [6.84, 1.05, 9.71], [10.09, 10.16, 3.27], [5.06, 6.42, 7.57], [9.3, 2.76, 1.78], [6.76, 5.86, 0.81], [2.45, 2.73, 1.57]], "Fe": [[2.64, 6.23, 0.76], [8.44, 0.87, 1.69], [7.22, 9.01, 9.97], [3.62, 7.33, 6.54], [9.81, 10.16, 5.68], [5.71, 0.19, 8.13], [6.68, 8.3, 4.19], [9.65, 2.01, 3.8], [6.06, 4.03, 1.44], [3.85, 7.64, 4.2], [3.54, 1.07, 7.66], [8.0, 0.32, 4.03], [1.42, 8.48, 3.82], [8.25, 7.46, 5.86], [10.16, 4.21, 2.98], [1.78, 9.09, 0.61], [1.55, 0.68, 4.39], [9.33, 3.2, 8.08], [1.95, 9.06, 6.23], [8.06, 2.67, 0.09], [4.96, 5.75, 9.78], [5.77, 6.29, 5.33], [4.92, 6.31, 2.37], [5.42, 2.17, 6.39], [7.53, 2.9, 3.04], [2.45, 7.77, 8.7], [5.67, 4.56, 7.32], [9.09, 8.37, 3.65], [3.08, 2.01, 5.53], [8.49, 4.73, 1.25], [5.78, 8.27, 6.52], [3.86, 4.15, 2.24], [4.95, 0.33, 0.33], [7.06, 6.81, 8.14], [6.59, 3.8, 5.14], [2.09, 3.07, 3.6], [8.77, 6.68, 9.89], [3.36, 5.21, 8.13], [4.84, 2.52, 3.78], [9.2, 4.46, 5.39], [5.39, 8.68, 2.31], [0.05, 6.39, 4.38], [0.55, 3.56, 0.48], [10.13, 1.2, 9.76], [8.34, 2.15, 5.9], [0.94, 5.66, 9.13], [0.7, 2.8, 5.67], [5.13, 8.14, 8.8], [2.6, 1.33, 0.05], [2.84, 4.06, 0.03], [6.04, 0.72, 2.74], [1.56, 0.02, 8.38], [7.07, 2.35, 7.97], [8.44, 0.5, 8.25], [0.85, 1.43, 1.94], [9.1, 5.59, 7.61], [7.24, 4.65, 9.18], [2.26, 5.9, 3.36], [9.48, 9.1, 0.77], [7.64, 7.47, 1.7], [7.17, 0.08, 6.2], [3.97, 8.19, 0.59]], "Hf": [[9.71, 8.37, 8.02], [7.67, 5.72, 3.54], [1.29, 6.2, 6.54], [0.21, 6.63, 1.86], [4.61, 10.06, 5.2], [3.27, 0.31, 2.52], [4.99, 2.82, 9.34], [3.69, 4.62, 5.23], [1.75, 3.03, 8.05]]}}, "density": {"method": "The volume that VASP's r²SCAN gave after the learned potential's quench.", "known_error": "Against 31 measured amorphous metals it was 3% high on average, and its root-mean-square error in a change was 9%.", "g_per_cm3": 8.46}}